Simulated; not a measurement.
{"formula": "V4O3F9", "space_group": "C2", "property": "surface energy and band edges", "of": {"face": "(0 0 1)", "termination": "half a plane of O, with F at 0.42 Å beneath it as cut"}, "method": {"name": "r²SCAN+U (U = 1 eV on V) on a slab", "program": "dft", "known_error": "Magnets with a gap are untested, and on ten faces of other crystals ionisation energies were on average 0.8 eV too low in r²SCAN and 0.4 eV off in HSE06, and up to 1.7 and 1.1 too low. No slab in those tests had a U."}, "notes": ["The slab was started in the crystal's magnetic order, and no other was tried at the face.", "The band edges are the crystal's own, and leave out the face's states in the gap.", "The moments are sizes, for each element's outermost atoms, however deep those lie. Each is within a sphere whose radius is about 0.4 of its atom's shortest bond, so a change in that bond at the face changes the value by that alone.", "The cut leaves half of one plane on each side, and a face that ends in a whole plane can have very different values.", "The cut breaks 8.5 V–F (1.97 Å) and 4.2 V–O (1.75 Å) bonds per nm², for the two new faces together.", "The slab is bare and stoichiometric. A learned potential (PET-OMat) chose its cut and starting positions, from which r²SCAN+U relaxed it, with its middle held. A reconstruction may have been missed.", "The remaining notes are on the crystal's structure and ground state.", "In our tests on five chlorides and bromides, the gap in r²SCAN with a U was up to 1.5 eV too narrow. We have tested no fluoride, whose gap may be several eV too narrow.", "r²SCAN+U can choose the wrong magnetic order, or give one to a crystal that really has none.", "A U can give moments to a compound with one d electron that really has none, as it does the metal SrVO₃, and VO₂, whose ions really pair."], "caution": "Some of these results are doubtful; see the notes after them.", "structure": {"cell": {"a": 9.252, "b": 5.111, "c": 8.854, "beta": 108.22}, "sites": [["V", "4c", 0.1126, 0, 0.879], ["V", "4c", 0.1191, 0.4568, 0.3708], ["O", "2a", 0, 0.0741, 0], ["O", "4c", 0.0108, 0.2037, 0.2959], ["F", "2b", 0, 0.5856, 0.5], ["F", "4c", 0.0035, 0.6882, 0.201], ["F", "4c", 0.2388, 0.8999, 0.7473], ["F", "4c", 0.2434, 0.7855, 0.4485], ["F", "4c", 0.2465, 0.2929, 0.9499]], "relaxed_in": "r²SCAN+U (U = 1 eV on V)", "starting_structure": "a calculated one from the Materials Project", "slab": {"atoms": 96, "thickness_A": 25.2, "surface_cell": {"a": 5.11, "b": 9.25, "gamma": 90.0}}}, "values": {"surface_energy_J_per_m2": 0.8, "ionisation_energy_eV": 7.5, "electron_affinity_eV": 6.57, "gap_at_face_eV": 0.74, "filled_surface_states_above_valence_top_eV": 0.18, "tensile_surface_stress_averaged_over_directions_N_per_m": -0.7, "outer_atoms_move_out_from_slab_middle_A": {"O": -0.21}, "moment_within_spheres_of_topmost_atoms_μB": {"V": {"least": 0.08, "greatest": 0.81}}, "their_moment_within_spheres_in_the_crystal_μB": {"V": 1.08}}, "ground_state": {"method": "r²SCAN+U", "program": "dft", "energy_above_hull_meV_per_atom": 5, "magnetic_order": "antiferromagnetic"}, "notes_on_the_results": {"notes": ["Relaxing moves F atoms by up to 1.7 Å, so the values are of a face that has rearranged, and may no longer end as it was cut.", "Relaxed in a learned potential, the crystal itself gains a little by distorting, which may have lowered this surface energy by up to 0.07 J/m².", "A calculation of the band edges in HSE06 failed.", "In the slab's middle, the orbitals that have a U started from the crystal's own filling. Near its faces they went on from a thinner slab's, which had started from that too. The free atoms were slightly shaken. Some or all of the outer V ions ended in another filling than the crystal's. The outer ions' other fillings weren't searched, and one may lie lower.", "Another cut of this face, which the learned potential puts about as low or lower, wasn't calculated to the end or failed a check."]}, "run_times": {"this_property": ["The learned potential PET-OMat, first guess at the structure, which DFT may not use (32 atoms): 8 s on 4 vCPUs (Intel Xeon).", "The learned potential PET-OMat, screening and relaxations of candidate slabs, 5 runs: from 98 s (at most 96 atoms, 1 face) to 6.2 min (at most 96 atoms, 9 faces) on 16 vCPUs (Intel Xeon), summing to 20 min.", "r²SCAN+U single point, 17 runs (spin-polarised): from 27 s (64 atoms, 8 k-points, cell with vacuum) to 51 min (160 atoms, 12 k-points, cell with vacuum) on 16 vCPUs, summing to 2.6 h.", "r²SCAN+U single point, 3 runs (spin-polarised, cell with vacuum): from 23 min (96 atoms, 77 k-points) to 62 min (160 atoms, 42 k-points) on 32 vCPUs (Intel Xeon), summing to 2.0 h.", "r²SCAN+U relaxation in a fixed cell, 12 runs (spin-polarised): from 4.7 min (32 atoms, 96 k-points, 10 steps) to 29 min (96 atoms, 10 k-points, cell with vacuum, 15 steps) on 16 vCPUs (Intel Xeon), summing to 3.1 h.", "r²SCAN+U single point with band energies, 2 runs (spin-polarised): 31 s (32 atoms, 64 k-points, bands at 1 k-point) and 9.0 min (96 atoms, 24 k-points, bands at 22 k-points, cell with vacuum) on 16 vCPUs (Intel Xeon).", "r²SCAN+U single point with band energies (32 atoms, 16 k-points, bands at 1 k-point, spin-polarised): 42 s on 4 vCPUs (Intel Xeon).", "HSE06 single point with band energies (32 atoms, 16 k-points, bands at 4 k-points, spin-polarised): 1.7 min on 16 vCPUs (Intel Xeon).", "HSE06 single point, with its SCF unconverged (64 atoms, 8 k-points, spin-polarised, cell with vacuum): 13 min on 16 vCPUs (AMD EPYC).", "HSE06 single point, unfinished (64 atoms, 8 k-points, spin-polarised, cell with vacuum): 20 h on 16 vCPUs (Intel Xeon).", "Together these used 488 vCPU-hours.", "These runs were for 7 cuts of its faces together."]}}